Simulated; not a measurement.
{"formula": "CaCrP2O7", "space_group": "P-1", "property": "band gap and magnetic moments under pressure", "method": {"name": "r²SCAN+U (U = 1 eV on Cr), from cells of slightly less and more volume with the shape and atoms relaxed, at 0 K", "program": "dft", "known_error": "In our tests of r²SCAN on nine mostly stiff crystals without moments, the gap's dE/d ln V was on average 1.0 eV from the measured one and its dE/dP 7 meV per GPa, though a soft crystal's error per GPa can be many times that, and those tests say nothing of a magnet's slopes."}, "notes": ["The remaining notes are on the crystal's structure and ground state.", "In our tests on oxides, the gap in r²SCAN with a U missed measured ones by 0.5 eV on average, and was about as often too wide as too narrow.", "r²SCAN+U can choose the wrong magnetic order, or give one to a crystal that really has none."], "caution": "The crystal's structure or ground state is in some doubt; see the notes after the results.", "values": {"gap_slope_with_pressure_meV_per_GPa": -49.4, "gap_slope_with_log_volume_eV": 3.33, "least_direct_gap_slope_with_log_volume_eV": 3.62, "log_moment_slope_with_log_volume": 0.05, "hydrostatic_bulk_modulus_GPa": 67.4}, "structure": {"cell": {"a": 6.398, "b": 6.45, "c": 7.052, "alpha": 67.43, "beta": 84.96, "gamma": 82.29}, "sites": [["Ca", "2i", 0.151, 0.226, 0.353], ["Cr", "2i", 0.333, 0.3988, 0.7388], ["P", "2i", 0.1611, 0.7359, 0.2377], ["P", "2i", 0.3638, 0.8656, 0.8227], ["O", "2i", 0.0136, 0.4004, 0.7714], ["O", "2i", 0.0908, 0.8848, 0.3562], ["O", "2i", 0.2211, 0.8999, 0.0118], ["O", "2i", 0.2524, 0.7138, 0.7544], ["O", "2i", 0.3516, 0.5625, 0.3227], ["O", "2i", 0.357, 0.109, 0.6641], ["O", "2i", 0.4169, 0.2329, 0.1031]], "relaxed_in": "r²SCAN+U (U = 1 eV on Cr)", "starting_structure": "a calculated one from the Materials Project"}, "ground_state": {"method": "r²SCAN+U", "program": "dft", "energy_above_hull_meV_per_atom": 26, "band_gap_eV": 2.24, "magnetic_order": "ferromagnetic", "kind_of_order_is_decided_in_this_method": false}, "notes_on_the_results": {"notes": ["With 2% less and more volume (steps of 0.02 in ln V), and the shape and atoms relaxed, in the same magnetic order, the pressure changes by +1.42 and −1.28 GPa, which is a bulk modulus of 67.4 GPa. Each 1% of volume changes a by 0.28%, b by 0.11% and c by 0.57%, and the angles too.", "The r²SCAN+U gap changes by −69 meV when squeezed and by +64 meV when stretched, so dE/d ln V is 3.33 eV and dE/dP is −49.4 meV per GPa.", "The least direct gap changes by −75 meV when squeezed and by +69 meV when stretched, so its dE/d ln V is 3.62 eV and its dE/dP is −53.7 meV per GPa.", "The integral of the spin density's size, which is 0.37 μB per atom, changes by −0.11% when squeezed and by +0.10% when stretched, so d ln m/d ln V is 0.05. The net moment doesn't change.", "The remaining notes are on the crystal's structure and ground state.", "Another structure of this formula, a measured one (COD 1534853) in space group P-1 too but with its atoms arranged differently, lies 10 meV per atom below the crystal.", "The magnetic order is undecided, since the lowest states are too close to rank with confidence."]}, "run_times": {"this_property": ["r²SCAN+U relaxation in a fixed cell, 11 runs (22 atoms, 160 k-points, spin-polarised): from 44 s (2 steps) to 2.3 min (7 steps) on 16 vCPUs (AMD EPYC), summing to 17 min.", "r²SCAN+U single point with band energies, 3 runs (22 atoms, 160 k-points, bands at 69 k-points, spin-polarised): 33 to 47 s each on 16 vCPUs (AMD EPYC), summing to 2.1 min.", "Together these used 5.2 vCPU-hours."]}}